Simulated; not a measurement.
{"formula": "Y12Co5Sb", "space_group": "Immm", "property": "magnetic moments under pressure", "method": {"name": "r²SCAN, from cells of slightly less and more volume with the shape and atoms relaxed, at 0 K", "program": "dft", "known_error": "In our tests of r²SCAN on three strongly magnetic metals, the net moment's fall with pressure was within 12% of the measured one in two of them, but three times too small in YFe₂, and in 29 crystals whose d ln m/d ln V was 1 or more, another meta-GGA found no magnetic order in half, and typically differed by a factor of two in the rest."}, "notes": ["The values leave out spin–orbit coupling.", "The remaining notes are on the crystal's structure and ground state.", "r²SCAN can give a metal moments that are too large, or that the real one lacks, and can choose the wrong order."], "caution": "The crystal's structure or ground state is in some doubt; see the notes after the results.", "values": {"log_moment_slope_with_log_volume": 2.27, "hydrostatic_bulk_modulus_GPa": 56.5}, "structure": {"cell": {"a": 9.442, "b": 9.561, "c": 9.92}, "sites": [["Y", "8l", 0, 0.198, 0.2104], ["Y", "8m", 0.3052, 0, 0.3131], ["Y", "8n", 0.2878, 0.1821, 0], ["Co", "2a", 0, 0, 0], ["Co", "4g", 0, 0.3822, 0], ["Co", "4j", 0.5, 0, 0.109], ["Sb", "2c", 0.5, 0.5, 0]], "relaxed_in": "r²SCAN", "starting_structure": "a calculated one from the Alexandria database"}, "ground_state": {"method": "r²SCAN", "program": "dft", "energy_above_hull_meV_per_atom": 0, "magnetic_order": "antiferromagnetic", "kind_of_order_is_decided_in_this_method": false}, "notes_on_the_results": {"notes": ["With 2% less and more volume (steps of 0.02 in ln V), and the shape and atoms relaxed, in the same magnetic order, the pressure changes by +1.17 and −1.09 GPa, which is a bulk modulus of 56.5 GPa. Each 1% of volume changes a by 0.32%, b by 0.38% and c by 0.29%.", "The integral of the spin density's size, which is 0.54 μB per atom, changes by −4.68% when squeezed and by +4.38% when stretched, so d ln m/d ln V is 2.27.", "The remaining notes are on the crystal's structure and ground state.", "The magnetic order is undecided, since the lowest states are too close to rank with confidence."]}, "run_times": {"this_property": ["r²SCAN relaxation in a fixed cell, 6 runs (36 atoms, 96 k-points, spin-polarised): from 88 s (1 step) to 4.2 min (4 steps) on 16 vCPUs (Intel Xeon), summing to 18 min."]}}